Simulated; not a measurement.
{"formula": "Pu3Br7F", "space_group": "Cm", "property": "one free layer's structure and bands, and the energy to peel it off the crystal", "method": {"name": "r²SCAN+rVV10", "program": "dft", "known_error": "Layers with moments or a Hubbard U are all but untested against measurement, and in our tests of r²SCAN+rVV10 on others its exfoliation energies lay within the wide scatter of measurements for three crystals and 35% under the one measurement for a fourth, and of gapless layers only graphene has been compared, whose work function it put 0.3 eV too low."}, "notes": ["The layer is polar, so its work functions are for its lower face and then its upper one, by the heights in its structure.", "The layer's values leave out spin–orbit coupling.", "The free layer keeps the order of spins that it has within the crystal, though the crystal as a whole is antiferromagnetic, and no other was tried.", "Without a Hubbard U, r²SCAN can turn an insulating oxide or halide with moments into a metal, so the real layer may have a gap.", "With f moments and little or no gap, the free layer can settle with other f orbitals filled than the crystal has, which isn't checked directly, and which probably made an exfoliation energy about 75% too large in one test.", "The shortest contact between the crystal's layers is Br–Br.", "The layer was relaxed with about 14 Å of vacuum between its images, keeping its symmetry, and wasn't tested for distortions or unstable vibrations. Its cell is converged to about 0.3% by its stress, with any steps made between relaxations in fixed cells.", "The space group and the ground state are the bulk crystal's, as are the sizes of the errors in the later notes, though their warnings about the method hold for the layer too.", "The remaining notes are on the crystal's structure and ground state.", "A partly filled 5f shell has several states in r²SCAN, and a calculation can end in one that is up to 0.1 eV per atom above the lowest, with another gap and another ranking of the magnetic orders. In our tests, r²SCAN's volumes for metals with moments on plutonium ran from 6% too small to 10% too large.", "The ground state's moments on plutonium are the spins alone, without the orbital moments that spin–orbit coupling brings. The real moments on plutonium, and their order, may be quite different, and in many such metals they vanish.", "Without a U, r²SCAN+rVV10 can turn an insulating oxide or halide with moments into a metal.", "r²SCAN+rVV10 can give a metal moments that are too large, or that the real one lacks, and can choose the wrong order."], "caution": "Some of these results are doubtful; see the notes after them.", "values": {"exfoliation_energy_meV_per_Å2": 9.3, "exfoliation_energy_meV_per_atom": 51, "exfoliation_energy_from_a_better_stacking_meV_per_Å2": 10.9, "layer_band_gap_eV": 0.0, "layer_gap_of_one_spin_eV": 4.94, "layer_work_function_eV": [4.39, 4.62], "layer_step_in_vacuum_level_eV": 0.23, "layer_magnetic_order": "ferromagnetic", "layer_net_moment_μB_per_formula_unit": 16.0, "layer_thickness_between_outermost_nuclei_Å": 3.29, "layer_strain_when_freed_percent": {"least": -1.0, "greatest": 0.6}, "layer_spacing_in_the_crystal_Å": 6.27, "shortest_contact_between_layers_Å": 3.82}, "structure": {"free_layer": {"layer_group_in_its_standard_setting": "cm11", "cell": {"a": 8.222, "b": 8.365, "gamma": 119.44}, "columns": ["element", "x", "y", "height_Å", "moment_within_its_sphere_μB"], "atoms": [["Pu", 0.9995, 0.999, -0.036, 4.74], ["Pu", 0.0008, 0.518, -0.027, 4.75], ["Pu", 0.5173, 0.518, -0.027, 4.75], ["Br", 0.3357, 0.1856, -1.645, -0.03], ["Br", 0.8498, 0.1856, -1.645, -0.03], ["Br", 0.3387, 0.6775, -1.629, -0.03], ["Br", 0.1698, 0.3397, 1.598, -0.04], ["Br", 0.6716, 0.3431, 1.621, -0.04], ["Br", 0.1696, 0.842, 1.645, -0.04], ["Br", 0.6724, 0.842, 1.645, -0.04], ["F", 0.84, 0.6799, -0.77, -0.01]], "relaxed_in": "r²SCAN+rVV10"}, "bulk_crystal": {"cell": {"a": 12.538, "b": 8.308, "c": 9.51, "beta": 130.42}, "sites": [["Pu", "2a", 0, 0, 0], ["Pu", "4b", 0.246, 0.2411, 0.4804], ["Br", "2a", 0.2072, 0, 0.6606], ["Br", "2a", 0.7017, 0, 0.6556], ["Br", "2a", 0.7853, 0, 0.3156], ["Br", "4b", 0.0375, 0.2424, 0.8164], ["Br", "4b", 0.4494, 0.2495, 0.1623], ["F", "2a", 0.22, 0, 0.3156]], "relaxed_in": "r²SCAN+rVV10", "starting_structure": "a calculated one from the Alexandria database"}}, "ground_state": {"method": "r²SCAN+rVV10", "program": "dft", "energy_above_hull_meV_per_atom": 116, "magnetic_order": "antiferromagnetic", "kind_of_order_is_decided_in_this_method": false}, "notes_on_the_results": {"notes": ["By an estimate from runs of rigid layers, the crystal would gain 1.6 meV/Å² by sliding its layers to another stacking.", "The layer's bands touch or nearly do, so in this method any gap is under 0.05 eV.", "Those are one spin's bands, and the other spin has a gap.", "The remaining notes are on the crystal's structure and ground state.", "The magnetic order is undecided, since the lowest states are too close to rank with confidence.", "The ground state's Fermi level lies less than 0.1 eV above a gap of about 0.4 eV, with 2 electrons between them for every 22 atoms. Spin–orbit coupling, which is left out, splits the 5f bands of plutonium, and DFT can miss strong correlation in them, so the real states at the Fermi level may be quite different."]}, "run_times": {"this_property": ["r²SCAN+rVV10 single point, 10 runs (22 atoms, 294 k-points, spin-polarised): 24 min to 3.1 h each on 32 vCPUs, summing to 15 h.", "r²SCAN+rVV10 single point, 2 runs (11 atoms, 49 k-points, spin-polarised, cell with vacuum): 4.9 to 5.5 min each on 16 vCPUs (Intel Xeon).", "r²SCAN+rVV10 relaxation in a fixed cell, 4 runs (11 atoms, 49 k-points, spin-polarised, cell with vacuum): from 5.1 min (4 steps) to 8.9 min (6 steps) on 16 vCPUs (Intel Xeon), summing to 27 min.", "r²SCAN+rVV10 single point, with its SCF unconverged, 7 runs (22 atoms, 294 k-points, spin-polarised): 30 to 94 min each on 16 vCPUs, summing to 6.7 h.", "r²SCAN+rVV10 single point with band energies, 2 runs (11 atoms, 49 k-points, spin-polarised, cell with vacuum): 7.9 min (bands at 108 k-points) and 14 min (bands at 68 k-points) on 16 vCPUs (Intel Xeon).", "Together these used 588 vCPU-hours."]}}